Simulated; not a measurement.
{"formula": "MgCdTe2", "space_group": "Pmc2_1", "property": "electronic permittivity and Born charges", "method": {"name": "HSE06 perturbation theory, with the ions held, on the structure from r²SCAN+rVV10", "program": "dft", "known_error": "In our tests of HSE06 on 19 crystals without moments, the electronic permittivity was typically 2% from the measured one, and at worst 35% too low."}, "notes": ["Those differ slightly, which adds to the error of any difference between the runs, and can by itself fail a check.", "The indices and the reflectance, at normal incidence, hold well below the gap and above the vibrations, and the polarisability is by Clausius and Mossotti's relation. A single permittivity is a mean over directions, and the single index and the reflectance follow from the mean electronic permittivity. The principal indices are listed lowest first, and the birefringence is their spread.", "Tensors have x along a and y in the plane of a and b, and a Born tensor is that of the atom at its site's listed position, with a row for each direction of the field. An element's sites are numbered in the structure's order.", "The structure's stability wasn't tested in HSE06.", "The values leave out spin–orbit coupling.", "The remaining notes are on the crystal's structure and ground state.", "The gap in r²SCAN+rVV10 is typically 20 to 30% too narrow, by our tests.", "With spin–orbit coupling a gap in r²SCAN+rVV10 is usually too narrow, so it needn't be nearer the real one than the gap without."], "caution": "Some of these results are doubtful; see the notes after them.", "structure": {"cell": {"a": 4.588, "b": 7.908, "c": 7.498}, "sites": [["Mg", "2a", 0, 0.1665, 0], ["Cd", "2b", 0.5, 0.3332, 0.4986], ["Te", "2a", 0, 0.1639, 0.6283], ["Te", "2b", 0.5, 0.3293, 0.1211]], "relaxed_in": "r²SCAN+rVV10", "starting_structure": "a calculated one from the Alexandria database"}, "values": {"electronic_permittivity": 5.84, "refractive_index": 2.42, "principal_refractive_indices": [2.404, 2.416, 2.428], "birefringence": 0.024, "reflectance_below_the_gap": 0.172, "electronic_polarisability_Å3_per_formula_unit": 20.0, "electronic_permittivity_tensor": [[5.84, 0, 0], [0, 5.78, 0], [0, 0, 5.9]], "born_charges_e": [{"site": "Mg", "mean": 1.95, "tensor": [[1.84, 0, 0], [0, 2.0, -0.09], [0, 0.15, 2.0]]}, {"site": "Cd", "mean": 2.12, "tensor": [[2.17, 0, 0], [0, 2.0, -0.08], [0, 0.14, 2.2]]}, {"site": "Te1", "mean": -2.07, "tensor": [[-2.13, 0, 0], [0, -2.01, 0.06], [0, -0.01, -2.09]]}, {"site": "Te2", "mean": -1.99, "tensor": [[-1.88, 0, 0], [0, -1.99, 0.03], [0, -0.02, -2.11]]}]}, "ground_state": {"method": "r²SCAN+rVV10", "program": "dft", "energy_above_hull_meV_per_atom": 4, "magnetic_order": "none"}, "notes_on_the_results": {"notes": ["The field's k-mesh was a little too coarse. So HSE06's response is corrected by two thirds of the change that r²SCAN shows from that mesh to a converged one, since HSE06's electronic permittivity changed by about that share in our tests. Uncorrected, the mean electronic permittivity is 5.79."]}, "run_times": {"this_property": ["HSE06 single point (8 atoms, 16 k-points): 15 s on 16 vCPUs (AMD EPYC).", "HSE06 DFPT permittivity and Born charges with their ground state (8 atoms, 16 k-points): 9.5 min on 16 vCPUs (AMD EPYC).", "HSE06 DFPT permittivity and Born charges with their ground state (8 atoms, 72 k-points): 22 min on 32 vCPUs (AMD EPYC).", "r²SCAN DFPT permittivity and Born charges with their ground state (8 atoms, 16 k-points): 1.9 min on 4 vCPUs (AMD EPYC).", "r²SCAN DFPT permittivity and Born charges with their ground state (8 atoms, 72 k-points): 1.8 min on 16 vCPUs (AMD EPYC).", "r²SCAN DFPT permittivity and Born charges with their ground state (8 atoms, 54 k-points, 128-point k-mesh for the density and further k-points of its own for the field's response): 57 s on 16 vCPUs (AMD EPYC).", "Together these used 15 vCPU-hours."]}}